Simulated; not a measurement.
{"formula": "NbIr", "space_group": "P4/mmm", "property": "phonon spectrum", "method": {"name": "harmonic phonons by finite displacements in r²SCAN", "program": "Our DFT code for the forces and phonopy 4.13 for the interpolation, with our own scripts for the force constants and sums", "known_error": "In our tests of r²SCAN, 11 of 136 crystals with a measured structure had an imaginary mode, and in 7 crystals whose lowest mode was at 20i to 73i cm⁻¹, VASP's lay within 9 cm⁻¹ of it."}, "notes": ["The force constants are from frozen waves at 10 distinct wavevectors, on a superlattice that is at least 11 Å across.", "The electrons are smeared by 0.15 eV, which weakens any anomaly that comes from the Fermi surface.", "The zone's boundary is listed only where a wave doubles the cell.", "In a metal an imaginary mode can depend on the functional: in our test on a compound without moments, one of about 70i cm⁻¹ in r²SCAN was a real 75 in PBEsol.", "The k-points can move a metal's low modes far: in our tests a denser mesh raised one by half in one metal, and made a large imaginary one real in another.", "A negative frequency is an imaginary one.", "Wavevectors q are in the reciprocal axes of the conventional cell.", "The values leave out spin–orbit coupling."], "caution": "Some of these results are doubtful; see the notes after them.", "values": {"has_imaginary_modes": true, "most_imaginary_frequency_cm-1": -46, "most_imaginary_at": "q = (1/4, 1/4, 1/2)", "highest_frequency_cm-1": 270, "optical_frequencies_at_gamma_cm-1": [148, 148, 206], "frequencies_at_zone_boundary_cm-1": {"R": [86, 103, 105, 114, 188, 237], "Z": [87, 87, 131, 152, 152, 239], "M": [99, 126, 160, 160, 248, 248], "X": [112, 113, 116, 157, 178, 270], "A": [126, 144, 159, 159, 263, 263]}, "dispersion_cm-1": {"(ζ, 0, 0)": {"ζ = 0": [0, 0, 0, 148, 148, 206], "ζ = 1/8*": [25, 38, 53, 134, 149, 198], "ζ = 1/4*": [54, 77, 124, 141, 147, 183], "ζ = 3/8*": [85, 107, 135, 151, 177, 226], "ζ = 1/2": [112, 113, 116, 157, 178, 270]}, "(ζ, ζ, 0)": {"ζ = 0": [0, 0, 0, 148, 148, 206], "ζ = 1/8*": [-15, 52, 83, 136, 136, 191], "ζ = 1/4": [84, 90, 141, 152, 158, 164], "ζ = 3/8*": [99, 141, 149, 157, 211, 222], "ζ = 1/2": [99, 126, 160, 160, 248, 248]}, "(0, 0, ζ)": {"ζ = 0": [0, 0, 0, 148, 148, 206], "ζ = 1/8*": [38, 38, 61, 145, 145, 208], "ζ = 1/4*": [70, 70, 104, 142, 142, 217], "ζ = 3/8*": [85, 85, 125, 147, 147, 232], "ζ = 1/2": [87, 87, 131, 152, 152, 239]}}, "density_of_states": {"bin_width_cm-1": 20, "percent_of_modes": [1, 1, 2, 5, 9, 17, 16, 13, 9, 12, 4, 4, 4, 0], "percent_imaginary": 2.5}, "mean_frequency_cm-1": null, "zero_point_energy_meV_per_atom": null, "vibrational_entropy_J_per_K_mol_atoms": null, "isochoric_heat_capacity_J_per_K_mol_atoms": null}, "structure": {"cell": {"a": 2.861, "c": 3.869}, "sites": [["Nb", "1a", 0, 0, 0], ["Ir", "1d", 0.5, 0.5, 0.5]], "relaxed_in": "r²SCAN", "starting_structure": "a measured one from the Crystallography Open Database"}, "ground_state": {"method": "r²SCAN", "program": "our DFT code", "energy_above_hull_meV_per_atom": 0, "magnetic_order": "none"}, "notes_on_the_results": {"notes": ["There are imaginary modes at 2 of the 10 wavevectors that were calculated. The lowest calculated mode is 46i cm⁻¹ at q = (1/4, 1/4, 1/2). It has 60% of its kinetic energy on Nb and 40% on Ir. Nb moves furthest. So the crystal, as calculated, would distort at 0 K, unless zero-point motion prevents it. Heat can make such a structure stable, which harmonic phonons can't show. The interpolation between the waves goes down to 77i cm⁻¹, which may be its own error.", "The sums over the modes don't count as values, since they need every mode to be real. With every imaginary mode, which is 2.5% of all, taken as a real one of the same size, the sums over the zone give a mean frequency of 139 cm⁻¹, a zero-point energy of 25.8 meV per atom, and at 298 K an entropy of 37.8 and a heat capacity of 23.9 J/(K·mol of atoms).", "The dispersion's lines are in the reciprocal axes of the conventional cell, and run from Γ up to the wave that doubles the primitive cell. A point with * is interpolated, which is least sure for the lowest branches, and can make a real mode imaginary. Here the interpolation may well make the lowest modes too soft."]}, "run_times": {"this_property": ["Our DFT code, r²SCAN single point (2 atoms, 6,912 k-points): 7 s on 4 vCPUs (AMD EPYC).", "Our DFT code, r²SCAN single point, 16 runs: from 10 s (2 atoms, 6,912 k-points) to 1.9 min (8 atoms, 1,728 k-points) on 16 vCPUs, summing to 14 min.", "phonopy, phonon spectrum and thermal properties from given force constants (2 atoms): 1 s on 4 vCPUs (Intel Xeon).", "phonopy, phonon density of states from given force constants (2 atoms): 2 s on 4 vCPUs (Intel Xeon).", "phonopy, phonon dispersion from given force constants (2 atoms): 2 s on 4 vCPUs (Intel Xeon).", "Together these used 3.7 vCPU-hours."]}}